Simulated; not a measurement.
{"title": "A matched pair for the selective deposition of Mo: MoO₂Cl₂, with no inhibitor, on O-covered W and on HfO₂", "precursor": "MoO₂Cl₂ [dichlorodioxomolybdenum]", "co-reactant": "H₂ [hydrogen]", "series": ["Selective deposition: MoO₂Cl₂ [dichlorodioxomolybdenum], with no inhibitor, on two surfaces. The first is each member in turn, and the second is amorphous HfO₂ with 6.7 OH per nm²"], "method": "Plane-wave PAW DFT, on periodic slabs. Learned potentials quenched any glass and proposed the poses and paths, and r²SCAN+rVV10 refined the lowest, so it gives the structures, bond lengths and charges. The other functionals' energies are single points on those structures, with hybrids only where the slab has a gap. A lower pose or path may exist, and only a few sorts of first reaction were searched.", "known_errors": "Such calculations failed our test of whether they predict a measured selectivity. A kinetic rule, which we fixed beforehand, turned their energies into a call of growth on one surface, on the other, or with no selectivity. It was right for 22 of 50 published cases (44%), where always saying “no selectivity” is right for 25. Of the 25 selective cases it got 6 and had 3 backwards, and it called 9 of the other 25 selective. Where all the functionals agreed it was right for 19 of 38. On 24 further cases it got 11, as does that same guess. This tests the slabs, the energies and that rule together, and says nothing of any one energy's accuracy. The simpler comparisons of rates that are given here weren't tested themselves, and neither they nor the methods' agreement should be read as a forecast of whether or where a film grows. Each surface is one small, ideal patch, which is taken to stay as it is. A rate is that of the most reactive site that was found, however scarce, so a face with few such sites can seem as reactive as one with many. Steps, grain boundaries, dirt, later reactions, the precursor's decomposition in the gas and the growth of nuclei are left out, so a ratio of first steps' rates isn't a film's selectivity. This method's transition states missed our check against measurements: r²SCAN+rVV10 put 18 of 19, mostly of small molecules on silicon and metals, lower against the gas than experiments do, and was off by 0.38 eV on average (76% of their mean size, or 3.7 decades in a rate at 250 °C), and rev-vdW-DF2 by 0.30 eV (59%). A second check judged r²SCAN+rVV10's mean errors by pass marks that we fixed beforehand. Its measurements are mostly of small molecules, and its desorptions mostly of weakly bound ones, near 200 K. The 55 free-energy barriers to desorption from metals were 22% off, mostly too high, which passes, but is no better than guessing one value for all (rev-vdW-DF2 was 30% off, mostly too low, and misses). Without Au and Ag r²SCAN+rVV10's error is 32%, which would miss. The 31 on bare oxides and graphite were 18% off, which passes (rev-vdW-DF2 was 29% off, and misses). The 20 prefactors of desorption were 1.5 decades off, mostly too high, which only just passes, but is no better than guessing one value for all. The 16 free-energy barriers to a first reaction on metals were 26% off, mostly too low, which misses (rev-vdW-DF2 was 26% off, mostly too low, and misses). The 14 free-energy barriers to a layer's decomposition on metals were 51% off, mostly too high, which misses, and is no better than guessing one value for all (rev-vdW-DF2 was 50% off, and misses). The worst was four times too high, in a perfect layer that left its fragments no free site, and 3 more layers gave no value. The 10 chances that a precursor reacts at a collision were 4.2 decades off, too high in 8, which misses, and is no better than guessing one value for all (rev-vdW-DF2 was 4.0 decades off, too high in 8, and misses). About half of those references are our estimates from the dose that saturates a face, whereas the calculation is for its best site. The 12 chances that H₂ or CH₄ reacts at a collision with a metal were 1.6 decades off, too high in 12, which passes (rev-vdW-DF2 was 1.0 decades off, too high in 10, and passes). The 43 full layers' densities were 27% off, which misses. On metals the outcome was right for 42 of 43 molecules that react on heating, and 18 of 27 that leave whole, which misses. Another 5 of its slowest cases hadn't ended. No rate was checked for a precursor of Mo, Ru or Hf, on a native oxide, or for any precursor on a layer.", "definitions": "Energies are electronic ones, in eV, with no zero-point term. A binding energy, a top and a reaction energy count from the surface and the molecule apart, and are negative where they lie lower. A reaction's top is its highest saddle, or what stands in for one, and its products may lie higher still. Its barrier is that top above the whole molecule's bound state, as it's given. No barrier was searched between that state and the gas or a path's start, so the desorption barrier is taken as the binding's size. A reaction's values are those of the site where its path was followed, and its product may lie lower at another. A table of the fastest reaction's rates takes each method's own fastest at each temperature. A star marks what is bound to the surface, and ·H a molecule or ligand that has taken up a hydrogen.", "rates": {"about": "Rates are by transition-state theory, from each named method's energies on r²SCAN+rVV10's structures, with a value for each temperature. The spread is the range of the methods' logarithms. rev-vdW-DF2 and optB88-vdW are close kin, so their agreement shows little. Gases are ideal, with their translation, rigid rotation, symmetry number and spin. Calculated vibrations are r²SCAN+rVV10's harmonic ones, of the whole molecule and of the surface's light atoms that it engages. A small imaginary one counts as real, and any under 50 cm⁻¹ is raised to that. Estimated vibrations come from a rule of ours, which turns a gas's rigid motions into soft vibrations and is fitted to calculated ones, so their prefactors are only typical ones. On 919 calculated states, most of them outside that fit, it misses the free energy's thermal part by 12% on average (about 13-fold in a rate at 280 °C), and by far more with bulky ligands, so it's shifted to match a like calculated state where there is one. Where H₂ meets a precursor's fragment, the estimate for a top or an added product is instead the median of the like calculated ones, which misses those by 7% on average. Every site is taken to cover 0.2 nm², to match the calculated one, to ignore its neighbours and to trap each molecule that strikes it while it's empty. Desorption follows from that by detailed balance. “At once” marks a constant over kT/h, about 10¹³ s⁻¹, where this theory fails and no spread is given. A reaction's rate is how fast an unreacted site is converted for good, if that were its only reaction. A product can fall back until its by-product leaves, or until a further step uses it up, which is assumed to take a second. Only the time that a site spends unreacted is counted, so a rate can exceed that step's. An H atom that splits off an arriving molecule on a metal is assumed not to return. The rate includes the wait for a molecule, so it can't exceed the collisions, and methods that all reach that limit may still differ on the barrier. Tunnelling, other conformers and a weakly bound molecule's free gliding are left out, so the spread isn't the whole error. These are single steps on an ideal face, and not rates of growth.", "celsius": [250, 400, 550], "pressures_Pa": {"precursor": 10, "co-reactant": 100}}, "surfaces": {"O-covered W": {"is": "W(110), with half a layer of O in threefold hollows (2×1)", "work_function_eV": {"r²SCAN+rVV10": 5.13}}, "HfO₂": {"is": "amorphous HfO₂ with 6.7 OH per nm²", "note": "This is one patch of 1.2 nm² of one glass, whose sites differ from each other and from other patches'.", "slab's_band_edges_from_the_vacuum_eV": {"r²SCAN+rVV10": {"highest_filled": -5.69, "lowest_empty": -1.4}, "HSE06-D3(BJ)": {"highest_filled": -6.39, "lowest_empty": -1.07}}}}, "precursor_on_the_clean_surfaces": {"O-covered W": {"cell": "1.13 nm², 72 atoms before the gas, 3×3 k-points and 540 eV", "doubts": ["Some of these results are doubtful; see the notes after them."], "whole_molecule": {"held_by": "3 bonds between its Mo and the face's W, 5 bonds between its O and the face's W and 1 bond between its Mo and the face's O", "shortest_distances_Å": {"its Mo to the face's W": 2.63, "its O to the face's W": 2.08, "its Mo to the face's O": 2.23}, "its_most_stretched_bond": "Mo–O, by 24%", "bader_charge_of_the_bound_molecule_e": -1.37, "binding_energy_eV": {"r²SCAN+rVV10": -2.5, "rev-vdW-DF2": -2.07, "optB88-vdW": -2.03, "spread": "0.47 eV (19%)"}, "vibrations": "calculated", "desorption": {"log10_prefactor_per_second_at_400_C": 18.5, "log10_rate_constant_per_second": {"r²SCAN+rVV10": [-4.4, 0.7, 3.9], "rev-vdW-DF2": [-0.3, 3.9, 6.5], "optB88-vdW": [0.0, 4.2, 6.7], "spread": [4.4, 3.5, 2.8]}}}, "fastest_reaction_by_r²SCAN+rVV10_at_400_C": {"equation": "MoO₂Cl₂ → MoO₂Cl* + Cl*", "doubts": ["Some of these results are doubtful; see the notes after them."], "sort": "scission of its Mo–Cl bond", "lengths_at_its_top_Å": {"Mo–Cl, parting": 2.57}, "bader_charge_of_the_gas's_atoms_at_its_end_e": -1.13, "barrier_eV": {"r²SCAN+rVV10": 0.24, "rev-vdW-DF2": 0.31, "optB88-vdW": 0.24, "spread": "0.07 eV (29%)"}, "reaction_energy_eV": {"r²SCAN+rVV10": -2.91, "rev-vdW-DF2": -2.43, "optB88-vdW": -2.37, "spread": "0.54 eV (19%)"}, "vibrations": "calculated", "log10_prefactor_per_second_at_400_C": 13.4, "notes_on_the_results": {"doubts": ["By r²SCAN+rVV10 at 400 °C its product mostly falls back, so its rate rests on the assumed further step, and would be higher if that is quicker.", "Its reaction energy is that of a lower form of the product, to which no way was calculated."]}}, "log10_rate_of_the_fastest_reaction_per_site_per_second": {"r²SCAN+rVV10": [4.0, 3.5, 2.8], "rev-vdW-DF2": [3.8, 3.0, 0.3], "optB88-vdW": [3.6, 2.7, -0.1], "spread": [0.4, 0.8, 2.9]}, "other_reactions": [{"equation": "MoO₂Cl₂ → MoOCl₂* + O*", "doubts": ["Some of these results are doubtful; see the notes after them."], "r²SCAN+rVV10": {"reaction_energy_eV": -2.69}, "notes_on_the_results": {"doubts": ["At 400 °C its product mostly falls back.", "One of its bonds parts where no saddle was located, so its saddle is that of another stage."]}}], "notes_on_the_results": {"doubts": ["The bound molecule has a bond far longer than in the gas (Mo–O, by 24%), so it's only loosely called whole."]}}, "HfO₂": {"cell": "1.19 nm², 105 atoms before the gas, 1×1 k-points and 540 eV", "doubts": ["Some of these results are doubtful; see the notes after them."], "whole_molecule": {"held_by": "2 bonds between its Mo and the face's O, 1 bond between its O and the face's Hf, 1 hydrogen bond between its Cl and the face's H and 1 hydrogen bond between its O and the face's H", "shortest_distances_Å": {"its Mo to the face's O": 2.07, "its O to the face's Hf": 2.21, "its Cl to the face's H": 2.14}, "its_most_stretched_bond": "Mo–Cl, by 9%", "bader_charge_of_the_bound_molecule_e": -0.22, "binding_energy_eV": {"r²SCAN+rVV10": -1.92, "rev-vdW-DF2": -1.5, "optB88-vdW": -1.7, "HSE06-D3(BJ)": -1.88, "ωB97M-V": -1.86, "spread": "0.42 eV (22%)"}, "vibrations": "calculated", "desorption": {"log10_prefactor_per_second_at_400_C": 18.1, "log10_rate_constant_per_second": {"r²SCAN+rVV10": [0.8, 4.7, 7.1], "rev-vdW-DF2": [4.8, 7.8, 9.7], "optB88-vdW": [3.0, 6.4, 8.5], "HSE06-D3(BJ)": [1.3, 5.0, 7.4], "ωB97M-V": [1.4, 5.1, 7.5], "spread": [4.0, 3.1, 2.6]}}}, "fastest_reaction_by_r²SCAN+rVV10_at_400_C": {"equation": "O–H* + MoO₂Cl₂ → O–MoO₂Cl* + HCl", "doubts": ["Some of these results are doubtful; see the notes after them."], "sort": "exchange of its Cl with the face's O–H", "lengths_at_its_top_Å": {"O–H, parting": 1.37, "H–Cl, forming": 1.44, "Mo–O, forming": 1.89}, "barrier_eV": {"r²SCAN+rVV10": 0.59, "rev-vdW-DF2": 0.48, "optB88-vdW": 0.54, "HSE06-D3(BJ)": 0.46, "ωB97M-V": 0.71, "spread": "0.25 eV (42%)"}, "reaction_energy_with_the_by_product_in_the_gas_eV": {"r²SCAN+rVV10": -1.02, "rev-vdW-DF2": -0.77, "optB88-vdW": -0.89, "HSE06-D3(BJ)": -1.1, "ωB97M-V": -1.01, "spread": "0.33 eV (32%)"}, "the_same_with_the_product_settled_to_a_lower_form_which_the_rates_do_not_use_eV": {"r²SCAN+rVV10": -1.22, "rev-vdW-DF2": -0.93, "optB88-vdW": -1.05, "HSE06-D3(BJ)": -1.31, "ωB97M-V": -1.21, "spread": "0.38 eV (31%)"}, "desorption_barrier_of_the_by_product_eV": {"r²SCAN+rVV10": 0.36, "rev-vdW-DF2": 0.33, "optB88-vdW": 0.36, "HSE06-D3(BJ)": 0.38, "ωB97M-V": 0.28, "spread": "0.10 eV (28%)"}, "vibrations": "calculated", "log10_prefactor_per_second_at_400_C": 12.4, "notes_on_the_results": {"doubts": ["An approximate top stands in for its transition state, so its rate is rough.", "Its top is a saddle that a separate search of ours found, and wasn't converged again here."]}}, "log10_rate_of_the_fastest_reaction_per_site_per_second": {"r²SCAN+rVV10": [4.2, 4.2, 4.1], "rev-vdW-DF2": [4.2, 4.2, 4.0], "optB88-vdW": [4.2, 4.2, 4.1], "HSE06-D3(BJ)": [4.2, 4.2, 4.1], "ωB97M-V": [4.2, 4.2, 4.1], "spread": [0.0, 0.0, 0.1]}, "other_reactions": [{"equation": "MoO₂Cl₂ → MoO₂Cl* + Cl*", "doubts": ["Some of these results are doubtful; see the notes after them."], "r²SCAN+rVV10": {"reaction_energy_eV": -1.87}, "notes_on_the_results": {"doubts": ["At 400 °C its product mostly falls back.", "One of its bonds parts where no saddle was located, so its saddle is that of another stage.", "Its saddle is very loose, or another motion's."]}}, {"equation": "O–H* + MoO₂Cl₂ → O–MoOCl₂(OH)*", "doubts": ["Some of these results are doubtful; see the notes after them."], "r²SCAN+rVV10": {"reaction_energy_eV": -1.96}, "notes_on_the_results": {"doubts": ["At 400 °C its product mostly falls back.", "Its reaction energy is that of a lower form of the product, to which no way was calculated."]}}], "notes_on_the_results": {"doubts": ["D3's coefficients for Mo switch near these structures, by a step of about 0.09 eV for each such atom, so HSE06-D3(BJ)'s values are less sure."]}}}, "co_reactant_on_the_clean_surface": {"O-covered W": {"cell": "1.13 nm², 72 atoms before the gas, 3×3 k-points and 540 eV", "whole_molecule": {"held_by": "no bond or hydrogen bond, going by distances", "shortest_distances_Å": {"its H to the face's W": 3.4}, "bader_charge_of_the_bound_molecule_e": 0.0, "binding_energy_eV": {"r²SCAN+rVV10": -0.06, "rev-vdW-DF2": -0.06, "optB88-vdW": -0.07, "spread": "0.01 eV"}, "vibrations": "calculated", "desorption": {"log10_prefactor_per_second_at_400_C": 11.2, "log10_rate_constant_per_second": {"r²SCAN+rVV10": [11.7, 11.6, 11.6], "rev-vdW-DF2": [11.8, 11.7, 11.6], "optB88-vdW": [11.6, 11.6, 11.5], "spread": [0.2, 0.1, 0.1]}}}, "fastest_reaction_by_r²SCAN+rVV10_at_400_C": {"equation": "H₂ → H* + H*", "doubts": ["Some of these results are doubtful; see the notes after them."], "sort": "a reaction in which its H–H bond parts", "lengths_at_its_top_Å": {"H–H, parting": 0.76}, "bader_charge_of_the_gas's_atoms_at_its_end_e": -0.85, "barrier_eV": {"r²SCAN+rVV10": 0.07, "rev-vdW-DF2": 0.11, "optB88-vdW": 0.13, "spread": "0.06 eV"}, "top_eV": {"r²SCAN+rVV10": 0.01, "rev-vdW-DF2": 0.06, "optB88-vdW": 0.05, "spread": "0.05 eV"}, "reaction_energy_eV": {"r²SCAN+rVV10": -1.09, "rev-vdW-DF2": -0.88, "optB88-vdW": -0.78, "spread": "0.31 eV (28%)"}, "vibrations": "calculated and estimated", "log10_prefactor_per_second_at_400_C": 10.4, "notes_on_the_results": {"doubts": ["By r²SCAN+rVV10 at 400 °C its H could return within a second, so its rate holds only if that H is carried off.", "Its saddle is very loose, or another motion's."]}}, "log10_rate_of_the_fastest_reaction_per_site_per_second": {"r²SCAN+rVV10": [4.3, 4.5, 4.6], "rev-vdW-DF2": [3.8, 4.1, 4.3], "optB88-vdW": [3.9, 4.1, 4.3], "spread": [0.5, 0.4, 0.3]}, "other_reactions": [{"equation": "H₂ → H* + H*, on the face's metal atoms", "r²SCAN+rVV10": {"top_eV": 0.0, "reaction_energy_eV": -1.1}}, {"equation": "H₂ → H* + H*, with one H going to the face's O", "doubts": ["Some of these results are doubtful; see the notes after them."], "r²SCAN+rVV10": {"top_eV": 0.83, "reaction_energy_eV": -0.19}, "notes_on_the_results": {"doubts": ["At 400 °C its product mostly falls back.", "Another proposed path, which might be lower, came to nothing in DFT."]}}]}}, "co_reactant_on_what_the_precursor_leaves_at_250_C": {"HfO₂": {"the_fragment": "It's the product of O–H* + MoO₂Cl₂ → O–MoO₂Cl* + HCl. The fragment is taken as given. By r²SCAN+rVV10 at 250 °C and 10 Pa it forms at 10^4.2 s⁻¹ for each site. That first reaction has doubts of its own. An atom that is called the face's may be the fragment's.", "cell": "1.19 nm², 108 atoms before the gas, 1×1 k-points and 540 eV", "doubts": ["Some of these results are doubtful; see the notes after them."], "whole_molecule": {"held_by": "no bond or hydrogen bond, going by distances", "shortest_distances_Å": {"its H to the face's Hf": 3.26}, "bader_charge_of_the_bound_molecule_e": 0.0, "binding_energy_eV": {"r²SCAN+rVV10": -0.11, "rev-vdW-DF2": -0.09, "optB88-vdW": -0.12, "HSE06-D3(BJ)": -0.13, "ωB97M-V": -0.13, "spread": "0.04 eV (36%)"}, "vibrations": "calculated", "desorption": {"log10_prefactor_per_second_at_400_C": 12.9, "log10_rate_constant_per_second": {"r²SCAN+rVV10": [12.9, 12.9, 12.9], "rev-vdW-DF2": ["at once", 13.1, 13.0], "optB88-vdW": [12.8, 12.9, 12.8], "HSE06-D3(BJ)": [12.7, 12.8, 12.8], "ωB97M-V": [12.7, 12.8, 12.8], "spread": [null, 0.3, 0.2]}}}, "fastest_reaction_by_r²SCAN+rVV10_at_400_C": {"equation": "MoO₂Cl* + H₂ → MoHO₂* + HCl", "sort": "transfer of its hydrogen to the fragment's Cl", "lengths_at_its_top_Å": {"H–H, parting": 0.98, "H–Cl, forming": 1.57, "Mo–H, forming": 1.86}, "barrier_eV": {"r²SCAN+rVV10": 1.25, "rev-vdW-DF2": 1.19, "optB88-vdW": 1.25, "HSE06-D3(BJ)": 1.26, "ωB97M-V": 1.45, "spread": "0.26 eV (21%)"}, "top_eV": {"r²SCAN+rVV10": 1.14, "rev-vdW-DF2": 1.1, "optB88-vdW": 1.13, "HSE06-D3(BJ)": 1.13, "ωB97M-V": 1.32, "spread": "0.22 eV (19%)"}, "reaction_energy_with_the_by_product_in_the_gas_eV": {"r²SCAN+rVV10": 1.45, "rev-vdW-DF2": 1.33, "optB88-vdW": 1.4, "HSE06-D3(BJ)": 1.32, "ωB97M-V": 1.21, "spread": "0.24 eV (17%)"}, "desorption_barrier_of_the_by_product_eV": {"r²SCAN+rVV10": 0.41, "rev-vdW-DF2": 0.37, "optB88-vdW": 0.4, "HSE06-D3(BJ)": 0.39, "ωB97M-V": 0.15, "spread": "0.26 eV (63%)"}, "vibrations": "calculated", "log10_prefactor_per_second_at_400_C": 10.5}, "log10_rate_of_the_fastest_reaction_per_site_per_second": {"r²SCAN+rVV10": [-7.9, -5.2, -3.6], "rev-vdW-DF2": [-7.3, -4.9, -3.4], "optB88-vdW": [-7.6, -5.1, -3.5], "HSE06-D3(BJ)": [-7.6, -5.1, -3.5], "ωB97M-V": [-9.5, -6.6, -4.7], "spread": [2.2, 1.7, 1.3]}, "other_reactions": [{"equation": "MoO₂Cl* + H₂ → MoHOCl(OH)*", "r²SCAN+rVV10": {"top_eV": 1.35, "reaction_energy_eV": 0.51}, "notes_on_the_results": {"doubts": ["At 400 °C its product mostly falls back."]}}], "notes_on_the_results": {"doubts": ["D3's coefficients for Mo switch near these structures, by a step of about 0.09 eV for each such atom, so HSE06-D3(BJ)'s values are less sure."]}}}, "comparison": {"about": "These are calculated steps on ideal slabs, and no forecast of whether or where a film grows, even where the methods agree. A rule that we built on such steps called 22 of 50 published cases of selective deposition rightly (44%), where always saying “no selectivity” gets 25. What follows comes from the same states as the rates above. The precursor's uptake is how often an empty site gains it for at least a second. Where the bound molecule stays that long, every collision is assumed to count, less any that a calculated saddle before that state turns back. Otherwise it's the collisions times the chance of its likeliest reaction that leaves its central atom there. It has a range where a product can fall back or carry that atom off, or where the whole molecule, if it ignored its neighbours, would fill most sites but leaves within a second, as the further step that uses that state up takes a second or no time. Where r²SCAN+rVV10 has a by-product leave within that second, its calculated exit is the further step, and gives no range.", "log10_of_the_precursor's_uptake_on_O-covered W_over_that_on_HfO₂": {"r²SCAN+rVV10": [0.0, 0.0, -0.9], "rev-vdW-DF2": [0.0, -0.8, "-3.7 to 0.1"], "optB88-vdW": [0.0, "-1.2 to 0.0", "-4.2 to 0.0"], "spread": [0.0, 1.2, 3.3]}, "at_400_C": "By r²SCAN+rVV10, on O-covered W the precursor is taken up by reacting (MoO₂Cl₂ → MoO₂Cl* + Cl*), at about 10^4 s⁻¹. On HfO₂ the precursor is taken up by reacting (O–H* + MoO₂Cl₂ → O–MoO₂Cl* + HCl), at very roughly 10^4 s⁻¹. On HfO₂ the top is approximate, so the rate is rough. Its calculated uptake is within tenfold on the two by r²SCAN+rVV10 and rev-vdW-DF2, but left undecided between the two by optB88-vdW. It's over 1 s⁻¹ on both by all 3 methods."}}